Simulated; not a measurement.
{"material": "amorphous Si₇₃Mg₁₅Y₁₂ oxide", "family": "silicate glasses and oxynitrides", "design": {"base": "Si", "second": "Y", "second_percent": 12, "third": "Mg", "third_percent": 15, "fourth": null, "fourth_percent": 0, "nitrogen": 0}, "nominal_atomic_percent": {"Mg": 5.38, "O": 64.16, "Si": 26.16, "Y": 4.3}, "method": "The learned potential PET-MAD-S 1.6 cooled 6 melts of about 100 atoms (starting temperature 3800 to 4300 K) at 83 to 95 K/ps, with its pressure corrected to DFT's, to 45% of their starting temperature, and then to 300 K in a few ps. r²SCAN+rVV10 then relaxed each glass's atoms and volume at 0 K. Springs kept the hot anions from pairing. So fast a quench leaves more disorder than a real glass has, and the composition may really crystallise or unmix. VASP then calculated the cells in r²SCAN+rVV10 at one k-point, without spin. A cell counts as relaxed if no force is over 0.15 eV/Å. A learned potential proposes how the ions follow a strain or a field, and directions in which it slides are pinned. That can leave one cell's modulus a fifth too high. The moduli are Voigt's averages, an upper bound. Neighbours are counted within 1.32 times the cation's usual distance to its three nearest anions, and their means are over the cations. The mean bond length averages each kind of bond's median. The formation energy is from the elements' crystals and molecules, whose runs had their own cutoff and k-meshes, with no correction. The electrons' responses are plain r²SCAN's. The spectrum is of independent electrons on a finer mesh, with the empty bands raised by HSE06's shift. Tauc's line is fitted where α is 30,000 to 200,000 per cm, and no gap is given where it ends well below the cells' lowest transitions. The index is at 633 nm, from ε∞ in a finite field, with that spectrum's dispersion.", "check_against_measurements": {"summary": "Against measurements on dense films and bulk glasses of oxides and oxynitrides, this method's mean error, and its root-mean-square error in a change, were: density 1% low and 5% (45 cases); Young's modulus 18% low and 21% (29 cases); index 1% high and 3% (34 cases); dielectric constant κ 3% low and 37% (76 cases); Tauc gap 13% low and 23% (31 cases, and 1 with no value). Over amorphous materials of all sorts, they were 1% high and 2% for 50 bond lengths, and 1% high and 13% for 53 coordination numbers. No formation energy or thermal conductivity was compared.", "properties": {"density": {"bar": "met", "least_change_taken_as_resolved": "12%"}, "Young's modulus": {"bar": "missed, with an error in a change of 21% (23% among films), against a bar of 11% and 64% for predicting no change", "least_change_taken_as_resolved": "26%"}, "refractive index": {"bar": "missed, with an error in a change of 4.1% among films, against a bar of 3.5% and 19% for predicting no change", "least_change_taken_as_resolved": "7%"}, "dielectric constant κ": {"bar": "missed, with an error in a change of 37% (45% among films), against a bar of 15% and 90% for predicting no change", "least_change_taken_as_resolved": "45%"}, "Tauc gap": {"bar": "missed, with an error in a change of 23%, against a bar of 9% and 39% for predicting no change", "least_change_taken_as_resolved": "26%"}, "mean bond length": {"bar": "missed, with an error in a change of 2.7% among films, against a bar of 2% and 22% for predicting no change", "least_change_taken_as_resolved": "4%"}, "mean coordination number": {"bar": "missed, with an error in a change of 13% (15% among films), against a bar of 10% and 69% for predicting no change", "least_change_taken_as_resolved": "17%"}}}, "density_g_per_cm3": {"mean": 2.809, "standard_error": 0.033, "cells": 6}, "youngs_modulus_gpa": {"mean": 81.922, "standard_error": 2.153, "cells": 6}, "refractive_index": {"mean": 1.573, "standard_error": 0.004, "cells": 4}, "static_dielectric_constant": {"mean": 6.141, "standard_error": 0.203, "cells": 4}, "tauc_gap_ev": {"mean": 6.53, "standard_error": 0.037, "cells": 4}, "mean_coordination": {"mean": 4.407, "standard_error": 0.039, "cells": 6}, "mean_bond_length_angstrom": {"mean": 1.811, "standard_error": 0.01, "cells": 6}, "formation_energy_ev_per_atom": {"mean": -3.065, "standard_error": 0.004, "cells": 6}, "reuss_lower_bound_on_youngs_modulus_gpa": 74.338, "neighbours": {"Mg": {"O": {"number": 4.812, "median_distance_angstrom": 2.047}}, "O": {"Mg": {"number": 0.402, "median_distance_angstrom": 2.047}, "Si": {"number": 1.637, "median_distance_angstrom": 1.622}, "Y": {"number": 0.423, "median_distance_angstrom": 2.32}}, "Si": {"O": {"number": 4.019, "median_distance_angstrom": 1.622}}, "Y": {"O": {"number": 6.231, "median_distance_angstrom": 2.32}}}, "spectrum": {"note": "Near and below the gap it includes the defect states that so fast a quench leaves.", "photon_energy_ev": [5.5, 6.0, 6.5, 7.0, 7.5, 8.0, 8.5, 9.0, 9.5], "epsilon_2": [0.001, 0.012, 0.032, 0.1, 0.241, 0.461, 0.782, 1.157, 1.396]}, "notes_on_the_results": {"remarks": ["HSE06's highest filled and lowest empty levels at Γ, which may be a defect's, lie 5.18, 5.31, 6.05, 5.88 eV apart in the cells. It puts the six levels on each side of the gap 1.20 eV further apart, on average, than r²SCAN does.", "Tauc's line is fitted to the cells' mean r²SCAN spectrum of independent electrons, raised by that much, where α is 30,000 to 200,000 cm⁻¹. α first reaches 10,000 cm⁻¹ at 6.70 eV and 100,000 cm⁻¹ at 8.00 eV.", "The cells' own indices are 1.562, 1.575, 1.571, 1.583, and those cells' mean density is 2.780 g/cm³."]}, "run_times": ["melt and quench on the learned potential PET-MAD-S 1.6 (with VASP's single points, to correct its pressure), 6 runs (98 to 103 atoms): 7,668 to 8,229 s each on 4 vCPUs (AMD EPYC).", "r²SCAN+rVV10 relaxation in VASP, 6 runs (98 to 103 atoms): 301 to 908 s each on 16 vCPUs (AMD EPYC, Intel Xeon).", "r²SCAN response to a field in VASP, 4 runs (98 to 100 atoms): 1,310 to 2,576 s each on 16 vCPUs (AMD EPYC).", "r²SCAN response to a field in VASP (again, by damped steps, as the Born charges had missed their sum rule) (98 atoms): 2,973 s on 16 vCPUs (AMD EPYC).", "r²SCAN+rVV10 force constants in VASP, 4 runs (98 to 100 atoms): 659 to 841 s each on 16 vCPUs (AMD EPYC).", "r²SCAN+rVV10 elastic constants in VASP, 6 runs (98 to 103 atoms): 738 to 1,016 s each on 16 vCPUs (AMD EPYC, Intel Xeon).", "HSE06 levels in VASP, 4 runs (98 to 100 atoms): 100 to 191 s each on 16 vCPUs (AMD EPYC, Intel Xeon).", "r²SCAN optical spectrum in VASP, 4 runs (98 to 100 atoms): 357 to 880 s each on 16 vCPUs (AMD EPYC, Intel Xeon)."]}